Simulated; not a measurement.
{"formula": "PdAgZn6", "space_group": "P-6m2", "property": "Bader charges", "method": {"name": "r²SCAN, with Bader's analysis of the density", "program": "our DFT code", "known_error": "In our tests on over 100 crystals, our DFT code's and VASP's mean charges of an element differed by 0.01 e in the median, and by about 0.3 e at most, in perchlorates, where our DFT code's match a calculation with all the electrons."}, "notes": ["A Bader charge is not an oxidation state: in a salt it's usually smaller, and in an alloy it also counts how the atoms share the space.", "Our own script averages the atoms' charges, and gives any maximum of the density on a bond between two like atoms of a non-metal or metalloid to those atoms.", "Electrons between the atoms, as in an electride, count as an atom's unless the density has a maximum there."], "structure": {"cell": {"a": 5.476, "c": 4.406}, "sites": [["Pd", "1a", 0, 0, 0], ["Ag", "1d", "1/3", "2/3", 0.5], ["Zn", "3j", 0.5026, 0.4974, 0], ["Zn", "3k", 0.8344, 0.1656, 0.5]], "relaxed_in": "r²SCAN", "starting_structure": "a calculated one from the Alexandria database"}, "values": {"mean_charges_e": {"Pd": -0.66, "Ag": -0.39, "Zn": 0.18}, "mean_basin_volumes_Å3": {"Pd": 18.0, "Ag": 17.4, "Zn": 13.2}}, "ground_state": {"method": "r²SCAN", "program": "our DFT code", "energy_above_hull_meV_per_atom": 31, "magnetic_order": "none"}, "notes_on_the_results": {"notes": ["The remaining notes are on the crystal's structure and ground state.", "The crystal's relaxation began in space group Amm2 with 8 atoms in the primitive cell, and ended within 0.03 Å of the higher symmetry of space group P-6m2."]}, "run_times": {"this_property": ["Our DFT code, r²SCAN single point with Bader charges (8 atoms, 768 k-points): 41 s on 4 vCPUs (AMD EPYC)."]}}